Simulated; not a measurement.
{"formula": "Cr2GaC", "space_group": "P6_3/mmc", "property": "relaxed structure and ground state", "method": {"name": "OFR2", "program": "VASP 6.6.1", "in_general": "The crystal is relaxed with density functional theory in VASP, a plane-wave PAW code, using OFR2, a meta-GGA functional that takes the density's Laplacian in place of the orbitals' kinetic energy, with spin. DFT starts from a learned potential's guess (PET-MAD or PET-OMat) where that lies near the starting structure, and from the starting structure too where the guess goes far. A few collinear magnetic orders are tried wherever a moment survives, and the relaxation keeps the starting symmetry unless such an order lowers it. All this is at 0 K, for perfectly ordered crystals, without zero-point energy, spin–orbit coupling, a Hubbard U or long-range dispersion forces. VASP gives the energies, forces and stresses, and our own optimiser moves the atoms and the cell, with the stress corrected for the finite cutoff. In our tests 14 of 17 magnets with up to four atoms gave a result, for 4 to 38 core-hours each, and most larger ones hadn't after three hours on 16 CPUs. Its stress missed its energy's slope by enough to move the volumes of elemental H, Mn and Fe by 4 to 5%, and its forces on Zr were noisy by up to 0.08 eV/Å. Two elements that it doesn't take here converged in it to energies that seem too low by over 0.1 eV per atom, and a compound could do the same.", "caveats": ["In our tests this functional took one or more elements, which it isn't run on, to energies that seem too low by over 0.1 eV per atom. A compound could do the same."]}, "structure": {"cell": {"a": 2.847, "c": 12.352}, "sites": [["Cr", "4f", "1/3", "2/3", 0.5857], ["Ga", "2c", "1/3", "2/3", 0.25], ["C", "2a", 0, 0, 0]], "relaxed_in": "OFR2", "starting_structure": "a calculated one from the Materials Project", "before_relaxation": {"space_group": "P6_3/mmc", "cell": {"a": 2.843, "c": 12.421}, "sites": [["Cr", "4f", "1/3", "2/3", 0.5855], ["Ga", "2c", "1/3", "2/3", 0.25], ["C", "2a", 0, 0, 0]]}}, "values": {"volume_Å3_per_atom": 10.84, "density_g_per_cm3": 7.11, "formation_energy_eV_per_atom": -0.16, "band_gap_eV": 0.0, "magnetic_order": "antiferromagnetic", "net_spin_moment_μB_per_formula_unit": 0.0, "largest_atomic_spin_moment_μB": 0.89}, "notes_on_the_results": {"notes": ["Relaxed Cr₂GaC: space group P6_3/mmc, 8 atoms in the primitive cell, 10.84 Å³ per atom, 7.11 g/cm³", "Neighbours: Cr has 3 C at 1.96 Å, 3 Ga at 2.61 Å and 9 Cr (3 at 2.68 and 6 at 2.85 Å). Ga has 6 Cr at 2.61 Å and 6 Ga at 2.85 Å [anticuboctahedron]. C has 6 Cr at 1.96 Å [CCr₆ octahedron, angles 87 to 93°].", "Formation energy: −0.160 eV per atom, from antiferromagnetic bcc Cr (space group Im-3m), α-Ga (space group Cmce) and graphite (space group P6_3/mmc).", "Magnetism: antiferromagnetic, with no net moment. Spins are opposed in 2/3 of the Cr–Cr pairs at 2.68 Å and in 2/3 at 2.85 Å. The spins form alternating (110) layers, 1.4 Å apart. The moments within atomic spheres, whose radii are about 0.4 of each atom's shortest bond and so grow with it, are Cr ±0.89, C ±0.04 μB.", "This is the lowest state found from 16 collinear starts. On the structure relaxed from parallel spins, rougher runs with fewer k-points give the states these energies in meV per Cr, by the share of Cr–Cr pairs that are opposed: this order (2/3 at 2.68 Å), −40; no moments, 0. With the full k-points, this state lies 33 meV per Cr below the state without moments. Relaxing this state failed or led to another, so its structure is not its own minimum.", "Band gap (OFR2): none, so it is a metal. The density of states at the Fermi level, averaged over about 0.1 eV, is 0.65 per eV per atom."]}, "run_times": {"this_calculation": ["VASP, OFR2 single point, 15 runs (8 atoms): from 83 s (432 k-points, light settings) to 22 min (324 k-points, spin-polarised, light settings) on 4 vCPUs, summing to 98 min.", "VASP, OFR2 single point, 9 runs (spin-polarised): from 5.6 min (8 atoms, 784 k-points) to 86 min (16 atoms, 294 k-points) on 16 vCPUs, summing to 3.7 h.", "The learned potential PET-OMat, finite-difference Hessian to precondition DFT's relaxation, 9 runs: from 8 s to 13 s (both of those: 8 atoms) on 4 vCPUs, summing to 91 s.", "VASP, OFR2 relaxation, 6 runs (8 atoms): from 3.1 min (363 k-points, 3 steps) to 76 min (784 k-points, spin-polarised, 3 steps) on 16 vCPUs (AMD EPYC), summing to 2.5 h.", "VASP, OFR2 relaxation, with its SCF unconverged, 6 runs (spin-polarised): from 39 min (8 atoms, 300 k-points) to 3.9 h (16 atoms, 120 k-points) on 16 vCPUs, summing to 11 h.", "VASP, check of an input that wasn't run, unfinished, 3 runs: 2 to 3 s each on 16 vCPUs, summing to 7 s.", "VASP, OFR2 single point with band energies (16 atoms, 294 k-points, bands at 149 k-points, spin-polarised): 56 min on 32 vCPUs (AMD EPYC).", "Together these used 311 vCPU-hours."]}}